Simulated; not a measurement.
{"formula": "PdSe2", "space_group": "Pbca", "property": "the optical frequencies, with the atoms that move in each", "method": {"name": "lattice dynamics at Γ, starting from the crystal as relaxed in r²SCAN", "program": "our DFT code", "run_in": "r²SCAN", "as_run": ["Our DFT code calculated the vibrations at Γ by perturbation theory in r²SCAN, for the relaxed crystal."], "in_general": "The harmonic frequencies at the zone centre of the primitive cell are calculated in the ground state's own method and magnetic order, for a metal or an insulator. They leave out the longitudinal shift, anharmonicity and the rest of the zone, so they can't show that a crystal is stable. Against 15 or more crystals' measurements, r²SCAN's and HSE06's highest frequency was typically 2 or 3% off, more if soft. Our DFT code gives the force constants, or VASP the forces on displaced atoms, from which our own scripts take them. The scripts impose the crystal's symmetry and the acoustic sum rule, and find the modes."}, "notes": ["Our DFT code calculated the vibrations at Γ by perturbation theory in r²SCAN, for the relaxed crystal."], "caution": "Some of these results are doubtful; see the notes after them.", "structure": {"cell": {"a": 5.763, "b": 5.905, "c": 8.142}, "sites": [["Pd", "4a", 0, 0, 0], ["Se", "8c", 0.1113, 0.119, 0.4111]], "relaxed_in": "r²SCAN", "starting_structure": "a measured one from the Crystallography Open Database"}, "values": {"lowest_optical_vibration_at_Γ_in_cm⁻¹": 18, "highest_vibration_at_Γ_without_the_longitudinal_shift_in_cm⁻¹": 266}, "notes_on_the_results": {"notes": ["Optical vibrations at Γ in cm⁻¹, each with the element that has the largest share of its kinetic energy: 18 (58% Se), 26 (59% Se), 37 (59% Pd), 78 (89% Pd), 80 (93% Pd), 98 (93% Se), 100 (97% Se), 121 (56% Se), 121 (63% Pd), 128 (66% Se), 130 (65% Se), 134 (55% Se), 136 (53% Se), 143 (100% Se), 145 (100% Se), 145 (100% Se), 146 (100% Se), 203 (100% Se), 203 (100% Se), 207 (61% Pd), 208 (60% Pd), 219 (64% Pd), 219 (64% Pd), 220 (100% Se), 222 (100% Se), 244 (58% Pd), 246 (57% Pd), 250 (56% Pd), 250 (56% Pd), 254 (100% Se), 255 (100% Se), 266 (100% Se), 266 (100% Se). In a polar crystal these are the transverse frequencies.", "The lowest frequency is too near zero to tell whether the crystal would distort, since for such a vibration a real one under 20 cm⁻¹ can't be told from an imaginary one.", "Each element's frequency in cm⁻¹, if one of its atoms moved in every primitive cell, all in step, with the other atoms held, as a root mean square over sites and directions: Pd 161 and Se 181. The root mean square of all the frequencies at Γ, with the three acoustic ones as zero, is 174 cm⁻¹."], "on_the_method": {"caveats": ["The lowest frequency is too near zero to tell whether the crystal would distort, since for such a vibration a real one under 20 cm⁻¹ can't be told from an imaginary one."]}}, "run_times": {"this_calculation": ["Our DFT code, r²SCAN DFPT Γ-point phonons with their ground state, 2 runs (12 atoms): 4.1 min (90 k-points) and 16 min (336 k-points) on 16 vCPUs (AMD EPYC)."]}}